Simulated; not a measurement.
{"formula": "Ba3Cu3Sc4O12", "space_group": "I4/mcm", "property": "effective masses", "method": {"name": "r²SCAN without spin–orbit coupling or phonons, as the bare bands' conductivity masses, averaged over each edge's carriers at 300 K", "program": "The DFT code and BoltzTraP2 26.3.1", "known_error": "We have no test on magnets or on bands as narrow as its holes', whose masses depend strongly on the functional, and whose real carriers often hop as small polarons."}, "notes": ["A carrier's mass is the harmonic mean over directions.", "The distance to the next band is the least at one k-point, among the states within 0.1 eV of the edge.", "A density-of-states mass is that of one band with both spins which would hold as many carriers.", "The moments are held in their order, which a real crystal may have lost at 300 K. Another order, even of nearly the same energy, can halve or double a heavy mass.", "Coordinates of k are in the reciprocal axes of the conventional cell.", "The remaining notes are on the crystal's structure and ground state.", "r²SCAN can choose the wrong magnetic order, or give one to a crystal that really has none."], "caution": "Some of these results are doubtful; see the notes after them.", "structure": {"cell": {"a": 11.912, "c": 8.38}, "sites": [["Ba", "4c", 0, 0, 0], ["Ba", "8h", 0.223, 0.723, 0], ["Cu", "4b", 0, 0.5, 0.25], ["Cu", "8h", 0.3957, 0.8957, 0], ["Sc", "16j", 0.2416, 0, 0.25], ["O", "16i", 0.1277, 0.1277, 0.25], ["O", "16k", 0.0018, 0.264, 0], ["O", "16l", 0.1155, 0.6155, 0.2695]], "relaxed_in": "r²SCAN", "starting_structure": "a calculated one from the Materials Project"}, "values": {"electron_mass_mₑ": 2.9, "electron_masses_by_direction_mₑ": {"in the ab plane": 4.1, "along c": 1.8}, "electron_density_of_states_mass_mₑ": 1.4, "effective_density_of_conduction_states_at_300_K_per_cm3": 4.1e+19, "conduction_bottom_at": "Γ", "distance_to_the_next_conduction_band_of_its_spin_eV": 0.06, "distance_to_the_conduction_bottom_of_the_other_spin_eV": 1.68, "hole_mass_mₑ": 3.7, "hole_masses_by_direction_mₑ": {"in the ab plane": 3.7, "along c": 3.7}, "hole_density_of_states_mass_mₑ": 2.7, "effective_density_of_valence_states_at_300_K_per_cm3": 1.1e+20, "valence_top_at": "zone-boundary point k = (1, 0, 0)", "distance_to_the_next_valence_band_of_its_spin_eV": 0.0, "distance_to_the_valence_top_of_the_other_spin_eV": 0.9}, "ground_state": {"method": "r²SCAN", "program": "dft", "energy_above_hull_meV_per_atom": 0, "magnetic_order": "ferromagnetic", "kind_of_order_is_decided_in_this_method": false}, "notes_on_the_results": {"notes": ["The gap of these bands, 1.17 eV, is well under HSE06's, 2.97, but HSE06 can overstate the gaps of such compounds, so either may be the nearer.", "The remaining notes are on the crystal's structure and ground state.", "The magnetic order is undecided, since the lowest states are too close to rank with confidence.", "The gap depends on the order: in r²SCAN and on the same k-points, another state, with opposed spins and no net moment, has a gap that is 0.18 eV wider.", "Without a U, the gap in r²SCAN of a compound with moments on an open d shell can be several times too narrow."]}, "run_times": {"this_property": ["r²SCAN single point with band energies, 7 runs (44 atoms, 96 k-points, spin-polarised): from 64 s (bands at 17 k-points) to 3.4 min (bands at 160 k-points) on 16 vCPUs (AMD EPYC), summing to 17 min.", "BoltzTraP2, band interpolation and Boltzmann transport (44 atoms, 12 bands, 122 irreducible k-points): 5 s on 4 vCPUs (Intel Xeon).", "Together these used 4.6 vCPU-hours."]}}